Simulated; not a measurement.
{"fragment": "C2H4", "formula": "C2H4", "face": "Pt(111)", "about": "Part of a network of reactions for the thermal atomic layer deposition of Pt on itself. The slab was cut from the crystal at rev-vdW-DF2's lattice (a = 3.954 Å), and is 6.8 Å thick, with its lowest 50% of atoms held. In rev-vdW-DF2's tests of this slab with Cl, CO and an adatom, a finer k-mesh than the energies' moved an energy of adsorption by up to 0.02 eV (1.5%), a wider cell (where the site was the same) by 0.03 eV (1.7%), and more held layers by 0.04 eV (2.7%), where the percentages are of those energies' mean size.", "method": "Plane-wave PAW DFT. rev-vdW-DF2 made the structures and vibrations, from starts that learned potentials proposed, and r²SCAN+rVV10, optB88-vdW and RPBE are single points on those structures. optB88-vdW is close kin to rev-vdW-DF2, so their agreement shows little, and RPBE has no dispersion, so it binds large fragments too weakly. A star marks what is adsorbed. Each fragment is alone in its cell on a clean face, where a film that grows is crowded and rough. Energies are electronic, with no zero-point energy unless they say so. The slab is Pt76, with its lowest 38 atoms held, in a cell of 1.29 nm² by 22.5 Å, with a dipole correction. Its k-mesh is 2×2 shifted for structures and 3×3 shifted for energies, which are extrapolated from a Gaussian smearing of 0.2 eV. Each energy had a search for lower electronic states. rev-vdW-DF2's also tested for a magnet, and the other methods have spin only where it found one. Free molecules and solids were relaxed in rev-vdW-DF2 too, in cells and meshes of their own, and each method has one cutoff for them and the slab. Atoms count as bonded within 1.22 times the sum of their covalent radii plus 0.1 Å, and hollows of different stacking aren't told apart. Wavenumbers are with the slab held still, so by the reduced mass the stretch of a bond to one of its atoms is too low, by up to about half where that atom is much the lighter.", "search": "The learned potential PET-MAD relaxed 40 starts, which were made by docking it at random sites. It then tried 16 changes to the lowest. Another learned potential relaxed 96 more starts. DFT relaxed 3 of the proposed structures.", "known_errors": ["Against 9 binding energies of H, O and small molecules on Ru, Rh and Ir, derived from measurements, the mean absolute error was 0.33 eV (29% of the mean size) in rev-vdW-DF2, 0.49 (43%) in r²SCAN+rVV10, 0.33 (29%) in optB88-vdW and 0.29 (25%) in RPBE. In rev-vdW-DF2, all of them were too strong. RPBE's error is mostly that of NH₃ and two alkanes, which it binds too weakly or not at all. In rev-vdW-DF2, 7 differences between them of over 0.2 eV (0.61 on average) were 25% off, and 100% had the right sign. So rev-vdW-DF2 missed our pass mark (0.2 eV and 25%, with differences under 50% off and 85% right in sign). Trends between faces are barely tested. No measured case had a halogen, a precursor or a large ligand, or was on Mo or a compound.", "A random 75 early fragments were searched again, about three times as hard and from another seed. In rev-vdW-DF2 that found a state over 0.1 eV lower (3% of a mean formation energy) in 6 of them, by at most 0.8 eV. The larger ones among them had had about 50 to 65 starts on PET-MAD, where later ones have 112."], "adsorption_energy_eV": {"reaction": "C2H4(g) → C2H4*", "rev-vdW-DF2": -1.49, "r²SCAN+rVV10": -1.76, "optB88-vdW": -1.46, "RPBE": -0.72, "range": "1.04 eV, 77% of their mean size (0.30 eV without RPBE)", "signs": "agree"}, "formation_energy_eV": {"reaction": "2 CH4(g) → C2H4* + 2 H2(g)", "rev-vdW-DF2": 0.86, "r²SCAN+rVV10": 0.85, "optB88-vdW": 0.86, "RPBE": 1.71, "range": "0.86 eV, 80% of their mean size (0.01 eV without RPBE)", "signs": "agree"}, "desorption": {"about": "Whole, by detailed balance with an ideal gas, assuming that every collision sticks with no barrier, on 15 sites a nm². It may react sooner. The adsorbate's atoms vibrate harmonically on a rigid slab, with imaginary modes and those under 50 cm⁻¹ raised to that, which understates the entropy of what is loosely bound.", "°C": [200, 300, 400], "rev-vdW-DF2_zero_point_change_on_adsorbing_eV": 0.07, "free_energy_of_adsorption_at_10_Pa_eV": {"rev-vdW-DF2": [-0.23, 0.02, 0.27], "r²SCAN+rVV10": [-0.5, -0.25, 0.0], "optB88-vdW": [-0.2, 0.06, 0.31], "RPBE": [0.54, 0.8, 1.05]}, "log10_rate_constant_per_s": {"rev-vdW-DF2": [1.7, 4.3, 6.1], "r²SCAN+rVV10": [-1.2, 1.9, 4.1], "optB88-vdW": [2.1, 4.6, 6.4], "RPBE": [10.0, 11.2, 11.9], "range": [11.2, 9.3, 7.8], "range_without_RPBE": [3.3, 2.7, 2.3]}}, "in_rev-vdW-DF2": {"bonded": "C to 1 Pt (×2)", "bonds_to_the_slab_Å": {"C1–Pt(s)": [2.11], "C4–Pt(s)": [2.11]}, "own_bonds_Å": {"C1–H2": 1.1, "C1–H3": 1.1, "C1–C4": 1.49, "C4–H5": 1.1, "C4–H6": 1.1}, "bader_charge_e": 0.06, "bader_charges_e": {"C1": -0.05, "H2": 0.04, "H3": 0.04, "C4": -0.05, "H5": 0.04, "H6": 0.04}, "work_function_eV": {"clean": 5.95, "with_it": 5.49}, "d_band_centre_of_the_bonded_atoms_when_clean_eV": -2.18, "largest_move_of_a_slab_atom_Å": 0.17, "wavenumbers_cm-1": "117 130 183 433 532 635 785 927 980 1038 1044 1179 1386 1413 2959 2966 3027 3050", "poses_and_their_eV_above_it_on_the_structures_mesh": [["C to 1 Pt (×2)", 0.0], ["C to 1 Pt (×2)", 0.28], ["C to 1 Pt (×2)", 0.29]], "structure_Å": "C1 0.00 0.00 2.18; H2 -0.96 0.34 2.59; H3 0.85 0.56 2.58; C4 0.18 -1.47 2.18; H5 1.15 -1.82 2.58; H6 -0.66 -2.04 2.60; Pt(s) -0.09 0.62 0.16; Pt(s) 0.22 -2.12 0.17"}, "run_times": ["a search for a fragment's poses with the learned potential PET-MAD (82 atoms): 101 s on 16 vCPUs (AMD EPYC).", "relaxations with a learned potential, and not DFT (82 atoms): 8 s on one shared H100.", "rev-vdW-DF2 relaxation of a slab, 4 runs (76 to 82 atoms): 85 to 226 s each on 16 vCPUs (AMD EPYC, Intel Xeon).", "rev-vdW-DF2 single point on a slab, with a search for lower electronic states, 3 runs (76 to 82 atoms): 46 to 967 s each on 16 vCPUs (AMD EPYC, Intel Xeon).", "r²SCAN+rVV10 single point on a slab, with a search for lower electronic states, 2 runs (76 to 82 atoms): 184 to 208 s each on 16 vCPUs (AMD EPYC, Intel Xeon).", "optB88-vdW single point on a slab, with a search for lower electronic states, 2 runs (76 to 82 atoms): 71 to 77 s each on 16 vCPUs (AMD EPYC).", "RPBE single point on a slab, with a search for lower electronic states, 2 runs (76 to 82 atoms): 78 to 117 s each on 16 vCPUs (AMD EPYC, Intel Xeon).", "rev-vdW-DF2 force constants of an adsorbate by finite differences in the DFT code (82 atoms): 944 s on 16 vCPUs (AMD EPYC)."]}